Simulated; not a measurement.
{"series": "Guests making the same hops into vacancies of amorphous TiN, in which only the guest changes", "guest": "V", "host": "amorphous TiN", "what": "One V atom on a site of Ti, hopping into a vacancy of that site's element beside it. A real glass needn't diffuse by vacancies, which can close up, above all when it's warm.", "method": "Plane-wave PAW DFT in our DFT code, in neutral cells at the host's own lattice, with a Gaussian smearing of 0.1 eV and no vibrational terms. r²SCAN relaxed the atoms to about 0.025 eV/Å, and ran climbing-image elastic bands to 0.06, at the one k-point (¼, ¼, ¼) and without the program's default test that a top has only one unstable direction. Its energies are single points with a search for lower electronic states, on a shifted 2×2×2 mesh, with a smooth cutoff centred on 510 eV, and are extrapolated to no smearing. PBEsol and RPBE have the same structures, scaled to the host's volume in that functional, with no relaxation or search of their own, so a very low barrier can come out negative. They start from r²SCAN's state, or for a foreign guest from V to Ni afresh, with a moment on it.", "search": "The learned potential PET-MAD-S 1.6 tried 16 random vacancies, each with up to three of its nearest like atoms. 15 stayed open at both ends of a hop with a barrier, and each took its easiest such hop. r²SCAN ran 8 of them for the host's own atom, and these are among those that it confirmed. So they aren't a fair sample of all its sites, and probably favour that atom over a guest. A guest starts from that atom's band. The potential also relaxed three bowed paths for it, and r²SCAN ran the lowest that went another way, if that was about as low. Other neighbours' hops, and the vacancy's way back round the guest, weren't tried.", "definitions": "The substitution energy is that of exchanging a host atom for the guest, with both elements as reservoirs. It and the binding count from any lower state to which the host relaxed once its atom was put back (host_settled_by_eV). A vacancy's formation energy is against its own element too. The binding is positive where the guest makes the vacancy cheaper to form. The barrier is the path's top over its start. The activation over the host's own atom is the guest's barrier, less that atom's on the same hop and less the binding. An element's reference is its crystal, relaxed in each functional: body-centred cubic V; hexagonal close-packed Ti. A rate is (kT/h) exp(−barrier/kT), with that prefactor assumed, for a guest that is already at the start. It ignores the hop back, and so is no rate of diffusion. Neighbours lie within 0.45 Å of the sum of the two covalent radii. Charges and volumes are Bader's, and are null where the program warned of unstable basins at or beside the guest, and for Be, whose charges proved erratic. Moments are Hirshfeld's, and in a host that is otherwise no magnet a small one on the cell alone may be an artefact. atoms_near lists those within 3.6 Å of the guest, by their x, y and z from it in Å. band is at the one k-point, and gives each image's distance of the guest from its start in Å, and its energy in eV. Of the other bands, an unfinished one was usually stopped as too high, so its top is no saddle, and one to no well ends under 0.05 eV below its top. band's_warnings are the program's own codes. estimated_change_at_a_relaxed_volume_eV comes from the pressures and the bulk modulus, and isn't included in any value.", "lab_check": "This sort of host hasn't been checked. In metallic glasses, changes between guests in the main method's mean activation over the host's own atom missed those in measured activation energies of diffusion by 105% of their size.", "known_errors": "Sites differ, and one guest's barriers in one host scatter by a median 60% of their mean. A missed path leaves a barrier too high. Twice as many bowed paths from another seed moved 48 barriers by a mean of 0.000 eV (0.0% of their mean size). Going from the one k-point to the mesh moved 1309 barriers of voids and vacancies by a mean of 0.05 eV (5% of their mean size), and a 3×3×3 mesh then moved 16 voids' barriers by a mean of 0.02 eV (1% of their mean size). VASP's r²SCAN, on the same structures, differed from 23 barriers by a mean of 0.005 eV (0.5% of their mean size). The test of a top's order left 13 voids' barriers unchanged, 12 of them in metallic glasses. Three more, in trial cells of nitrides, gave no comparison, as the repeat found a lower start. No larger cell was tried.", "the_host": {"cells": "2 periodic cells with no surface, chosen from four or five for a low energy and no strong Bragg peak, though so small a cell can be partly ordered or demixed. Learned potentials quenched them from the melt (PET-MAD-S 1.6 at about 700 and 2000 K/ps), with springs to keep hot anions from pairing. The learned PET-MAD-S 1.6 annealed each briefly and kept whichever of 340 or more local disturbances, swaps of unlike atoms among them, lowered it, and r²SCAN relaxed it to about zero stress. Such a glass can still settle further, and a deposited film can be more porous, less pure or crystalline.", "atoms_in_a_cell": {"N": 60, "Ti": 60}, "in_r²SCAN_without_spin": {"density_g_cm3": 4.77, "one_cell's_rough_bulk_modulus_GPa": 200, "states_at_the_Fermi_level_per_eV_and_atom": 0.4, "mean_Bader_charges_e": {"N": -1.73, "Ti": 1.73}}}, "over_the_hops": {"on_Ti_sites": {"substitution_energy_eV": {"count": 4, "mean": {"r²SCAN": 1.16, "PBEsol": 1.22, "RPBE": 1.12}, "r²SCAN's_range": [0.89, 1.34], "r²SCAN's_standard_error": 0.09, "methods'_agreement_beyond_0.05_eV": {"on_each_member's_sign": {"agree": 4, "disagree": 0}, "on_each_pair's_order": {"agree": 5, "disagree": 0, "too_close_to_tell": 1}}}, "binding_to_the_vacancy_eV": {"count": 3, "mean": {"r²SCAN": 0.01, "PBEsol": 0.01, "RPBE": 0.03}, "r²SCAN's_range": [-0.08, 0.1], "r²SCAN's_standard_error": 0.05, "methods'_agreement_beyond_0.05_eV": {"on_each_member's_sign": {"agree": 2, "disagree": 0, "too_close_to_tell": 1}, "on_each_pair's_order": {"agree": 1, "disagree": 0, "too_close_to_tell": 2}}}, "barrier_eV": {"count": 4, "mean": {"r²SCAN": 1.24, "PBEsol": 1.52, "RPBE": 1.2}, "r²SCAN's_range": [0.83], "r²SCAN's_standard_error": 0.3, "methods'_agreement_beyond_0.05_eV": {"on_each_member's_sign": {"agree": 4, "disagree": 0}, "on_each_pair's_order": {"agree": 5, "disagree": 0, "too_close_to_tell": 1}}}, "activation_over_the_host's_own_atom_eV": {"count": 3, "mean": {"r²SCAN": -0.12, "PBEsol": 0.09, "RPBE": 0.03}, "r²SCAN's_range": [-0.23, 0.09], "r²SCAN's_standard_error": 0.1, "methods'_agreement_beyond_0.05_eV": {"on_each_member's_sign": {"agree": 2, "disagree": 0, "too_close_to_tell": 1}, "on_each_pair's_order": {"agree": 2, "disagree": 0, "too_close_to_tell": 1}}}}}, "hops": [{"hop": 1, "cell": 1, "between_sites_of": "Ti", "barrier_eV": {"r²SCAN": 0.83, "PBEsol": 0.97, "RPBE": 0.77}, "end_over_start_eV": {"r²SCAN": 0.47, "PBEsol": 0.26, "RPBE": 0.28}, "substitution_energy_eV": {"r²SCAN": 1.34, "PBEsol": 1.55, "RPBE": 1.4}, "binding_to_the_vacancy_eV": {"r²SCAN": 0.1, "PBEsol": 0.11, "RPBE": 0.1}, "activation_over_the_host's_own_atom_eV": {"r²SCAN": -0.21, "PBEsol": -0.09, "RPBE": -0.14}, "barrier_of_the_host's_own_atom_eV": {"r²SCAN": 0.94, "PBEsol": 0.95, "RPBE": 0.81}, "log10_of_the_hop's_rate_per_s": {"100 °C": {"r²SCAN": 1.7, "PBEsol": -0.2, "RPBE": 2.5, "spread": 2.7}, "400 °C": {"r²SCAN": 6.9, "PBEsol": 5.9, "RPBE": 7.4, "spread": 1.5}}, "in_r²SCAN": {"with_no_vacancy": {"distance_from_the_site_Å": 0.1, "neighbours": {"N": {"count": 6, "shortest_Å": 1.99, "mean_Å": 2.19}, "Ti": {"count": 8, "shortest_Å": 2.6, "mean_Å": 2.98}}, "charge_e": 1.57, "volume_Å³": 9.3, "moment_μB": 1.5, "cell's_moment_μB": 1.6, "moment's_size_in_each_method_μB": {"r²SCAN": 1.5, "PBEsol": 0.7, "RPBE": 1.1}}, "at_the_start": {"neighbours": {"N": {"count": 5, "shortest_Å": 1.99, "mean_Å": 2.08}, "Ti": {"count": 8, "shortest_Å": 2.69, "mean_Å": 3.07}}, "charge_e": 1.63, "volume_Å³": 9.3, "moment_μB": 1.4, "cell's_moment_μB": 1.5, "moment's_size_in_each_method_μB": {"r²SCAN": 1.4, "PBEsol": 0.7, "RPBE": 1.1}, "atoms_near": "N 1.17 -0.35 -1.57; N -2.01 0.08 0.05; N 1.40 -0.50 1.43; N 0.08 2.09 -0.31; N -0.58 -2.15 0.21; Ti -1.69 1.91 0.84; Ti 0.15 -2.24 -1.64; Ti 2.81 -0.61 -0.11; Ti 1.14 -2.52 1.13; N -0.31 1.68 2.47; Ti 0.29 -0.13 3.08; Ti -2.42 -1.98 -0.56; Ti 2.34 1.21 -2.23; N 2.30 -2.55 -0.50; N 3.21 1.38 -0.26; Ti 0.56 3.18 1.39"}, "at_the_top": {"neighbours": {"N": {"count": 3, "shortest_Å": 1.91, "mean_Å": 1.94}, "Ti": {"count": 9, "shortest_Å": 2.67, "mean_Å": 3.22}}, "charge_e": 1.57, "volume_Å³": 10.6, "moment_μB": 1.7, "cell's_moment_μB": 1.9, "moment's_size_in_each_method_μB": {"r²SCAN": 1.7, "PBEsol": 1.3, "RPBE": 1.5}, "atoms_near": "N 0.15 1.89 0.25; N 1.43 -0.75 -1.06; N -1.80 -0.32 0.76; Ti -1.52 1.51 1.60; N 1.64 -0.91 2.07; N -0.38 -2.71 0.84; Ti 0.39 -2.70 -0.97; N -1.65 0.66 -2.35; Ti -2.98 0.29 -0.91; Ti 3.00 -0.99 0.53; Ti 2.64 0.79 -1.68; Ti -2.20 -2.42 0.09; N -0.08 1.29 3.10; Ti -0.90 -1.10 -3.13; N -2.69 2.17 -0.01; Ti 0.75 2.85 1.97; Ti 0.76 3.37 -0.83; N -1.36 -2.75 -1.84; N 3.43 0.99 0.36"}, "moving_most_across_the_top": "the guest", "at_the_end": {"neighbours": {"N": {"count": 4, "shortest_Å": 1.95, "mean_Å": 2.07}, "Ti": {"count": 10, "shortest_Å": 2.59, "mean_Å": 3.09}}, "charge_e": 1.25, "volume_Å³": 11.1, "moment_μB": 1.0, "cell's_moment_μB": 0.8, "moment's_size_in_each_method_μB": {"r²SCAN": 1.0, "PBEsol": 0.0, "RPBE": 0.4}}, "jump_Å": 2.51, "neighbours_left_behind": 8, "other_atoms_that_moved_over_1_Å": [], "band": [[0.0, 0.0], [0.8, 0.78], [1.3, 0.18], [1.6, -0.1], [1.8, 0.14], [2.2, 0.47], [2.5, 0.47]], "band's_warnings": ["neb_end_point"], "moved_with_spin": true, "rise_in_the_cell's_pressure_from_start_to_top_GPa": 0.46, "estimated_change_at_a_relaxed_volume_eV": {"barrier": 0.0}}}, {"hop": 2, "cell": 1, "between_sites_of": "Ti", "barrier_eV": {"r²SCAN": 0.84, "PBEsol": 1.14, "RPBE": 0.87}, "end_over_start_eV": {"r²SCAN": -0.17, "PBEsol": -0.14, "RPBE": -0.15}, "substitution_energy_eV": {"r²SCAN": 1.23, "PBEsol": 1.3, "RPBE": 1.11}, "binding_to_the_vacancy_eV": {"r²SCAN": 0.02, "PBEsol": -0.02, "RPBE": 0.05}, "activation_over_the_host's_own_atom_eV": {"r²SCAN": -0.23, "PBEsol": 0.01, "RPBE": 0.01}, "barrier_of_the_host's_own_atom_eV": {"r²SCAN": 1.05, "PBEsol": 1.15, "RPBE": 0.8}, "vacancy's_formation_energy_with_no_guest_eV": {"r²SCAN": 2.95, "PBEsol": 3.41, "RPBE": 2.58}, "log10_of_the_hop's_rate_per_s": {"100 °C": {"r²SCAN": 1.5, "PBEsol": -2.5, "RPBE": 1.2, "spread": 4.0}, "400 °C": {"r²SCAN": 6.8, "PBEsol": 4.6, "RPBE": 6.7, "spread": 2.2}}, "in_r²SCAN": {"with_no_vacancy": {"distance_from_the_site_Å": 0.4, "neighbours": {"N": {"count": 3, "shortest_Å": 1.96, "mean_Å": 1.99}, "Ti": {"count": 11, "shortest_Å": 2.63, "mean_Å": 3.07}}, "charge_e": 1.02, "volume_Å³": 12.2, "moment_μB": 0.5, "cell's_moment_μB": 0.1, "moment's_size_in_each_method_μB": {"r²SCAN": 0.5, "PBEsol": 0.0, "RPBE": 0.0}}, "at_the_start": {"neighbours": {"N": {"count": 3, "shortest_Å": 1.9, "mean_Å": 1.97}, "Ti": {"count": 9, "shortest_Å": 2.64, "mean_Å": 3.02}}, "charge_e": 1.08, "volume_Å³": 12.5, "moment_μB": 0.6, "cell's_moment_μB": 0.1, "moment's_size_in_each_method_μB": {"r²SCAN": 0.6, "PBEsol": 0.0, "RPBE": 0.0}}, "at_the_top": {"neighbours": {"N": {"count": 3, "shortest_Å": 1.87, "mean_Å": 1.92}, "Ti": {"count": 8, "shortest_Å": 2.88, "mean_Å": 3.23}}, "charge_e": 1.49, "volume_Å³": 12.5, "moment_μB": 1.8, "cell's_moment_μB": 2.2, "moment's_size_in_each_method_μB": {"r²SCAN": 1.8, "PBEsol": 1.4, "RPBE": 1.7}, "atoms_near": "N 1.87 -0.09 -0.14; N -1.05 0.35 1.52; N -0.57 0.06 -1.93; Ti 0.98 -1.24 -2.41; N 0.36 -2.69 -1.01; Ti -2.48 -0.25 -1.65; Ti 2.43 1.90 -0.39; Ti -2.44 -1.01 1.74; Ti -0.07 0.10 3.28; N -1.07 3.16 0.66; N 0.92 2.74 -1.84; Ti 0.23 1.51 -3.09; N -1.71 -2.73 1.24; Ti 2.97 0.43 1.78; Ti -1.66 2.18 2.20"}, "moving_most_across_the_top": "the guest", "at_the_end": {"neighbours": {"N": {"count": 5, "shortest_Å": 2.0, "mean_Å": 2.12}, "Ti": {"count": 9, "shortest_Å": 2.65, "mean_Å": 3.07}}, "charge_e": 1.42, "volume_Å³": 10.5, "moment_μB": 1.3, "cell's_moment_μB": 1.1, "moment's_size_in_each_method_μB": {"r²SCAN": 1.3, "PBEsol": 0.0, "RPBE": 0.9}}, "jump_Å": 3.12, "neighbours_left_behind": 9, "other_atoms_that_moved_over_1_Å": [], "band": [[0.0, 0.0], [0.6, 0.19], [0.9, 0.49], [1.4, 0.43], [2.0, 0.92], [2.5, 0.58], [2.9, 0.14], [3.1, -0.06]], "moved_with_spin": true, "rise_in_the_cell's_pressure_from_start_to_top_GPa": 0.81, "estimated_change_at_a_relaxed_volume_eV": {"barrier": -0.02}}}, {"hop": 3, "cell": 2, "between_sites_of": "Ti", "no_binding": "Beside the vacancy the guest led to an arrangement that is lower for the host's own atom too, and that gain would count as binding.", "barrier_eV": {"PBEsol": 2.46, "RPBE": 1.95}, "end_over_start_eV": {"r²SCAN": 0.2, "PBEsol": 0.36, "RPBE": 0.22}, "substitution_energy_eV": {"r²SCAN": 1.16, "PBEsol": 1.23, "RPBE": 1.16}, "barrier_of_the_host's_own_atom_eV": {"r²SCAN": 2.2, "PBEsol": 2.25, "RPBE": 1.92}, "vacancy's_formation_energy_with_no_guest_eV": {"r²SCAN": 2.98, "PBEsol": 3.53, "RPBE": 2.64}, "log10_of_the_hop's_rate_per_s": {"100 °C": {"r²SCAN": -15.6, "PBEsol": -20.3, "RPBE": -13.4, "spread": 6.9}, "400 °C": {"r²SCAN": -2.6, "PBEsol": -5.2, "RPBE": -1.4, "spread": 3.8}}, "in_r²SCAN": {"with_no_vacancy": {"distance_from_the_site_Å": 0.1, "neighbours": {"N": {"count": 5, "shortest_Å": 1.97, "mean_Å": 2.09}, "Ti": {"count": 10, "shortest_Å": 2.62, "mean_Å": 3.07}}, "charge_e": 1.46, "volume_Å³": 9.8, "moment_μB": 1.3, "cell's_moment_μB": 1.1, "moment's_size_in_each_method_μB": {"r²SCAN": 1.3, "PBEsol": 0.0, "RPBE": 0.6}}, "at_the_start": {"neighbours": {"N": {"count": 5, "shortest_Å": 1.91, "mean_Å": 2.02}, "Ti": {"count": 11, "shortest_Å": 2.96, "mean_Å": 3.2}}, "charge_e": 1.75, "volume_Å³": 8.7, "moment_μB": 1.0, "cell's_moment_μB": 0.9, "moment's_size_in_each_method_μB": {"r²SCAN": 1.0, "PBEsol": 0.0, "RPBE": 0.6}, "atoms_near": "N 0.73 -1.64 0.66; N -1.81 -0.72 0.23; N -0.38 1.20 1.52; N -0.46 0.31 -2.02; N 1.58 1.37 -0.55; Ti -1.10 -2.71 0.42; Ti 0.15 2.36 -1.93; Ti 0.12 2.95 0.78; N -0.48 -2.47 -1.76; Ti -2.31 1.12 1.80; Ti -2.41 -1.18 -1.68; Ti 2.49 -1.41 1.40; Ti 1.44 -2.70 -0.98; Ti 0.30 -1.14 -3.01; Ti 2.71 1.39 1.11; Ti 3.04 0.07 -1.62; Ti 0.74 1.31 3.21; N -1.54 3.17 -0.55"}, "at_the_top": {"neighbours": {"N": {"count": 3, "shortest_Å": 1.84, "mean_Å": 1.87}, "Ti": {"count": 7, "shortest_Å": 2.8, "mean_Å": 3.1}}, "charge_e": 1.57, "volume_Å³": 11.1, "moment_μB": 1.6, "cell's_moment_μB": 1.5, "moment's_size_in_each_method_μB": {"r²SCAN": 1.6, "PBEsol": 1.3, "RPBE": 1.5}}, "moving_most_across_the_top": "the guest", "at_the_end": {"neighbours": {"N": {"count": 6, "shortest_Å": 2.0, "mean_Å": 2.1}, "Ti": {"count": 9, "shortest_Å": 2.82, "mean_Å": 3.03}}, "charge_e": 1.69, "volume_Å³": 8.4, "moment_μB": 1.5, "cell's_moment_μB": 1.3, "moment's_size_in_each_method_μB": {"r²SCAN": 1.5, "PBEsol": 0.5, "RPBE": 1.1}}, "jump_Å": 2.24, "neighbours_left_behind": 9, "other_atoms_that_moved_over_1_Å": [], "band": [[0.0, 0.0], [0.1, 0.15], [0.1, 0.33], [0.2, 0.38], [0.4, 0.95], [1.2, 1.94], [1.8, 0.8], [2.2, 0.07]], "moved_with_spin": true, "rise_in_the_cell's_pressure_from_start_to_top_GPa": 1.36, "estimated_change_at_a_relaxed_volume_eV": {"barrier": -0.02}}}, {"hop": 4, "cell": 2, "between_sites_of": "Ti", "barrier_eV": {"r²SCAN": 1.17, "PBEsol": 1.5, "RPBE": 1.21}, "end_over_start_eV": {"r²SCAN": 0.02, "PBEsol": 0.28, "RPBE": 0.16}, "substitution_energy_eV": {"r²SCAN": 0.89, "PBEsol": 0.8, "RPBE": 0.8}, "binding_to_the_vacancy_eV": {"r²SCAN": -0.08, "PBEsol": -0.06, "RPBE": -0.07}, "activation_over_the_host's_own_atom_eV": {"r²SCAN": 0.09, "PBEsol": 0.35, "RPBE": 0.23}, "barrier_of_the_host's_own_atom_eV": {"r²SCAN": 1.16, "PBEsol": 1.21, "RPBE": 1.05}, "vacancy's_formation_energy_with_no_guest_eV": {"r²SCAN": 2.35, "PBEsol": 2.69, "RPBE": 1.91}, "log10_of_the_hop's_rate_per_s": {"100 °C": {"r²SCAN": -2.9, "PBEsol": -7.4, "RPBE": -3.5, "spread": 4.5}, "400 °C": {"r²SCAN": 4.4, "PBEsol": 1.9, "RPBE": 4.1, "spread": 2.5}}, "in_r²SCAN": {"with_no_vacancy": {"distance_from_the_site_Å": 0.1, "neighbours": {"N": {"count": 4, "shortest_Å": 1.86, "mean_Å": 1.9}, "Ti": {"count": 9, "shortest_Å": 2.64, "mean_Å": 3.06}}, "charge_e": 1.56, "volume_Å³": 9.6, "moment_μB": 0.0}, "at_the_start": {"neighbours": {"N": {"count": 4, "shortest_Å": 1.8, "mean_Å": 1.87}, "Ti": {"count": 8, "shortest_Å": 2.75, "mean_Å": 3.07}}, "charge_e": 1.7, "volume_Å³": 9.2, "moment_μB": 0.1, "cell's_moment_μB": 0.8, "atoms_near": "N -0.71 1.65 0.20; N -0.04 -0.43 1.82; N 1.73 0.22 -0.71; N -0.58 -1.12 -1.43; Ti -1.02 1.25 2.23; Ti 1.40 -1.35 -2.02; Ti 0.92 2.79 0.56; Ti -0.80 -2.19 1.94; Ti -0.50 -3.02 -0.81; Ti -2.74 -1.41 -0.87; Ti 3.11 0.52 0.74; Ti 1.83 1.50 -2.36; N -2.09 -2.90 0.32"}, "at_the_top": {"neighbours": {"N": {"count": 3, "shortest_Å": 1.81, "mean_Å": 1.87}, "Ti": {"count": 9, "shortest_Å": 2.8, "mean_Å": 3.22}}, "charge_e": 1.57, "volume_Å³": 11.2, "moment_μB": 1.5, "cell's_moment_μB": 0.7, "moment's_size_in_each_method_μB": {"r²SCAN": 1.5, "PBEsol": 1.0, "RPBE": 1.3}, "atoms_near": "N -0.90 -1.39 -0.73; N -0.64 1.55 0.80; N 1.90 -0.30 -0.15; N 0.28 0.96 -2.54; Ti 1.95 1.17 -1.64; Ti 0.93 2.66 1.26; Ti -1.00 1.13 2.72; Ti 2.08 -1.86 -1.50; N -0.44 -0.61 3.10; Ti -0.44 -3.21 -0.08; Ti -2.82 -1.75 -0.11; Ti 3.04 0.22 1.42; Ti -0.47 2.78 -1.97; Ti -1.20 -1.84 -2.66; N 1.39 3.10 -0.78; N -2.44 -0.20 -2.50"}, "moving_most_across_the_top": "the guest", "at_the_end": {"neighbours": {"N": {"count": 5, "shortest_Å": 1.98, "mean_Å": 2.11}, "Ti": {"count": 8, "shortest_Å": 2.71, "mean_Å": 3.06}}, "charge_e": 1.44, "volume_Å³": 10.2, "moment_μB": 1.4, "cell's_moment_μB": 2.0, "moment's_size_in_each_method_μB": {"r²SCAN": 1.5, "PBEsol": 0.0, "RPBE": 0.9}}, "jump_Å": 2.21, "neighbours_left_behind": 7, "other_atoms_that_moved_over_1_Å": [], "band": [[0.0, 0.0], [0.0, 0.03], [0.1, 0.26], [0.2, 0.7], [0.8, 1.13], [1.3, 0.85], [1.4, 0.69], [1.6, 0.32], [2.0, 0.09], [2.2, -0.05]], "band's_warnings": ["neb_electronic_states"], "moved_with_spin": true, "rise_in_the_cell's_pressure_from_start_to_top_GPa": 0.8, "estimated_change_at_a_relaxed_volume_eV": {"barrier": 0.0}}}], "run_times": ["r²SCAN relaxations and elastic bands in our DFT code, for a hop into a vacancy, 4 runs (119 atoms): 20 to 43 s each on one H200.", "searches for lower electronic states, and single points in r²SCAN, PBEsol and RPBE, in our DFT code, 6 runs (119 to 120 atoms): 33 to 145 s each on one H200.", "a search for paths on the learned potential PET-MAD-S 1.6, 4 runs (119 atoms): 782 to 922 s each on 4 vCPUs (AMD EPYC).", "r²SCAN relaxations and elastic bands in our DFT code, for a hop into a vacancy, 4 runs (119 atoms): 54 to 140 s each on one H100.", "searches for lower electronic states, and single points in r²SCAN, PBEsol and RPBE, in our DFT code, 8 runs (119 to 120 atoms): 32 to 158 s each on one H100.", "r²SCAN relaxations in our DFT code, of a guest on the host's site, 4 runs (120 atoms): 368 to 881 s each on 8 vCPUs (Intel Xeon).", "r²SCAN relaxation of an element's crystal in our DFT code, 2 runs (1 to 2 atoms): 10 to 12 s each on 8 vCPUs (AMD EPYC).", "PBEsol relaxation of an element's crystal in our DFT code, 2 runs (1 to 2 atoms): 8 s each on 8 vCPUs (AMD EPYC).", "RPBE relaxation of an element's crystal in our DFT code, 2 runs (1 to 2 atoms): 8 s each on 8 vCPUs (AMD EPYC)."]}